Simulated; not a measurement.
{"formula": "Ba6PtS5", "space_group": "C2/m", "property": "band gap", "method": {"name": "HSE06, without phonons or spin–orbit coupling, but for the values that name the coupling", "program": "dft", "known_error": "In our tests on nine compounds of Pd, Pt or Ir without moments, none an oxide, fluoride or chloride, HSE06 missed the measured gap by 0.3 eV on average, either way."}, "notes": ["HSE06's band edges were sought on its k-mesh, at points where the ground state's bands lie at or near their edges, and where its own levels pointed to a narrower gap. So a place that symmetry doesn't fix is usually taken from those bands, and is only rough.", "The change that spin–orbit coupling makes to the gap is from HSE06 made self-consistent with it.", "Coordinates of k are in the reciprocal axes of the conventional cell."], "structure": {"cell": {"a": 7.816, "b": 13.538, "c": 7.816, "beta": 109.48}, "sites": [["Ba", "4i", 0.2498, 0, 0.7499], ["Ba", "8j", 0.2502, 0.3334, 0.7505], ["Pt", "2a", 0, 0, 0], ["S", "2d", 0, 0.5, 0.5], ["S", "4g", 0, 0.3336, 0], ["S", "4h", 0, 0.1673, 0.5]], "relaxed_in": "r²SCAN+rVV10", "starting_structure": "a calculated one from the Alexandria database"}, "values": {"band_gap_eV": 3.28, "gap_type": "indirect", "valence_top_at": "zone-boundary point k = (0, 0, 0.5)", "conduction_bottom_at": "near k = (0.44, 0, −0.6)", "least_direct_gap_eV": 3.35, "least_direct_gap_at": "zone-boundary point k = (0, 1, 0.5)", "band_gap_with_spin_orbit_eV": 3.21, "least_direct_gap_with_spin_orbit_eV": 3.25}, "ground_state": {"method": "r²SCAN+rVV10", "program": "dft", "energy_above_hull_meV_per_atom": 32, "band_gap_eV": 2.86, "band_gap_with_spin_orbit_eV": 2.6, "magnetic_order": "none"}, "run_times": {"this_property": ["HSE06 single point with band energies, 2 runs (12 atoms): 21 s (12 k-points, bands at 4 k-points) and 30 s (3×3×3 k-mesh, bands at 9 k-points) on 16 vCPUs (AMD EPYC).", "HSE06+SOC single point with band energies (12 atoms, 12 k-points, bands at 4 k-points): 2.3 min on 16 vCPUs (AMD EPYC).", "Together these used 50 vCPU-minutes."]}}